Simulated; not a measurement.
{"formula": "C8H12O4", "space_group": "P-1", "property": "vacancy", "of": {"defect": "H vacancy", "site": ["H", "2i", 0.2903, 0.8237, 0.5426], "charge": 0}, "method": {"name": "r²SCAN+rVV10 supercell, relaxed in a fixed cell", "program": "dft", "known_error": "In 25 pure metals the vacancy's energy was 0.3 eV from the measured one on average and up to 1.1 eV off, and five vacancies other than O's in compounds with a gap were 0.2 to 1.1 eV too low; no alloy or metallic compound was checked, and of magnetic compounds only two oxides, whose O vacancies were 0.3 and 0.9 eV too high."}, "notes": ["It is in a supercell of 120 atoms that repeats every 9.7 Å.", "In the compound the chemical potential of H is at most its element's, and wherever it is lower, the vacancy costs less by as much.", "Only the neutral defect was calculated, though in a crystal with a gap a charged one may cost less.", "An element's sites are numbered in the order in which the structure lists them.", "The remaining notes are on the crystal's structure and ground state.", "In a crystal of molecules, the gap in r²SCAN+rVV10 was typically 35 to 45% narrower than by G₀W₀ in our tests."], "caution": "The crystal's structure or ground state is in some doubt; see the notes after the results.", "values": {"formation_energy_with_its_atom_put_in_its_element_eV": 1.83, "the_same_with_no_atom_moved_eV": 2.26, "element_as": "H₂ molecules", "change_of_net_moment_muB": 1.0}, "structure": {"cell": {"a": 5.651, "b": 5.908, "c": 6.175, "alpha": 92.59, "beta": 111.23, "gamma": 100.25}, "sites": [["C", "2i", 0.0915, 0.2331, 0.4637], ["C", "2i", 0.1654, 0.2293, 0.8833], ["C", "2i", 0.1913, 0.8759, 0.654], ["C", "2i", 0.2453, 0.1421, 0.6877], ["H", "2i", 0.041, 0.8312, 0.1538], ["H", "2i", 0.2088, 0.4182, 0.9104], ["H", "2i", 0.2701, 0.8109, 0.8227], ["H", "2i", 0.2766, 0.165, 0.0438], ["H", "2i", 0.2903, 0.8237, 0.5426], ["H", "2i", 0.4615, 0.6336, 0.322], ["O", "2i", 0.1973, 0.3938, 0.3921], ["O", "2i", 0.4855, 0.7766, 0.253]], "relaxed_in": "r²SCAN+rVV10", "starting_structure": "a measured one from the Crystallography Open Database"}, "ground_state": {"method": "r²SCAN+rVV10", "program": "dft", "energy_above_hull_meV_per_atom": 175, "magnetic_order": "none"}, "notes_on_the_results": {"notes": ["Of the sites that DFT relaxed, the cheapest is H5.", "Relaxing moves the nearest atom, C, by 0.34 Å outwards.", "The crystal's gap in r²SCAN+rVV10 is 3.65 eV, and the vacancy leaves 1.0 empty states in it, about 1.8 eV above the valence band.", "A learned potential (PET-OMat) gave DFT its first guesses, and found no other low minimum by pushing the atoms around this vacancy. From the undistorted crystal, DFT reached the same energy. Also relaxed: H4, 0.36 eV higher (its largest move is H's 0.31 Å and its highest filled level lies about 0.7 eV above the valence band); H6, 0.76 eV higher (its largest move is C's 0.17 Å). H3, H1 and H2 don't count, since on relaxing a neighbour moves into the vacancy.", "The remaining notes are on the crystal's structure and ground state.", "Its volume ends 8% smaller than in the measured structure from which it began. The calculation leaves out thermal and zero-point expansion.", "Another structure of this formula, in space group P2_1/c, made of separate C₄H₆O₂ molecules, lies 16 meV per atom below the crystal."]}, "run_times": {"this_property": ["The learned potential PET-OMat, relaxations of a supercell with a vacancy (119 atoms, 6 defect positions): 9.5 min on 16 vCPUs (AMD EPYC).", "r²SCAN+rVV10 relaxation in a fixed cell, 23 runs (8 k-points): from 30 s (120 atoms, 6 steps) to 1.9 min (119 atoms, spin-polarised, 7 steps) on 16 vCPUs (Intel Xeon), summing to 22 min.", "r²SCAN+rVV10 single point, 30 runs: from 5 s (24 atoms, 90 k-points) to 79 s (119 atoms, 8 k-points, spin-polarised) on 16 vCPUs (Intel Xeon), summing to 18 min.", "r²SCAN+rVV10 single point (24 atoms, 40 k-points): 6 s on 4 vCPUs (Intel Xeon).", "Together these used 13 vCPU-hours.", "Its runs, timed or not, include those on the perfect crystal, but not any shared ones behind its element's energy."]}}